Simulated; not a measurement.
{"material": "amorphous SiO₂/largely crystalline HfO₂ with an oxide layer of 75% Tl and 25% La", "family": "dipole layers between amorphous silica and largely crystalline hafnia", "design": {"dopant": "Tl", "codopant": "La", "share": 25}, "added_cations_1e14_per_cm2": {"La": 1.81, "Tl": 5.44}, "method": "Learned potentials made this structure. NEP89 quenched the two films, and PET-MAD relaxed them, and then, with every mass set to 25 u, melted the middle of the stack at 5000 K, held it at 3200 K for 4.5 ps, cooled it to 1400 K in 9 ps and then to 100 K, and relaxed it. r²SCAN at 500 eV (PAW, Γ point, dipole correction) then relaxed it for up to 12 steps, towards 0.12 eV/Å. Atoms tagged 0 stayed where the potentials put them, and those tagged 2 moved as one body. The undoped stacks' and crystalline oxides' values were calculated beforehand in the DFT code, with the same PAW files. A threshold shift is the vacuum step of a blank, which is the same stack with a layer of HfO₂, less this stack's.", "check_against_measurements": "This method missed its check: for six elements, differences between mean shifts were 0.32 V off, where 0.25 was allowed and predicting no change gives 0.44. That supports a large change's direction, and not its size. The other quantities are unchecked. No measured shift was compared for Tl.", "limits": "There is no silicon channel, gate metal or fixed charge, and the layer was put at the interface by hand. The potentials have no explicit long-range electrostatics. PET-MAD's energies favour large dipoles more than r²SCAN's do, so it probably exaggerates differences between layers. The slab's free faces can set its gap. The melt's height is fixed by an assumed volume for each oxide, which the added thickness mostly repeats.", "note": "This is one small glass. Its step scatters from glass to glass by 0.6 to 1.2 V, depending on the layer, so only the mean of many is a prediction. A state's shares are as the DFT code divides it among the atoms, and another division would give other shares.", "zero_of_the_shifts": "The blank only adds HfO₂ to HfO₂, which should shift nothing, yet its vacuum step lies 0.26 ± 0.05 V from that of the stack with no layer, for an unknown cause. So the zero of these shifts is unsure by about that much, and those from the blank were mostly more negative than the measured ones.", "threshold_shift_of_all_cells_V": {"mean": -1.09, "standard_error": 0.087, "cells": 125, "mean_from_the_stack_with_no_layer": -0.82}, "r2SCAN": {"vacuum_step_hafnia_less_silica_eV": -1.342, "slab_gap_eV": 3.471, "highest_filled_state_shares": {"Si": 0.01, "O": 0.6, "Hf": 0.02, "Tl": 0.36, "La": 0.01}, "lowest_empty_state_shares": {"Si": 0.01, "O": 0.37, "Hf": 0.15, "Tl": 0.45, "La": 0.02}, "threshold_shift_V": -0.74, "largest_force_left_eV_per_angstrom": 0.077, "dopants": {"La": {"effective_coordination_number": 4.87, "oxygen_bond_angstrom": 2.389, "share_of_its_oxygens_on_Si": 0.73, "share_of_its_oxygens_on_Hf": 0.27}, "Tl": {"effective_coordination_number": 3.49, "oxygen_bond_angstrom": 2.642, "share_of_its_oxygens_on_Si": 0.53, "share_of_its_oxygens_on_Hf": 0.53}}, "Si_O_Si_bridges": 44, "oxygens_on_one_Si": 8, "O_O_bonds": 0}, "structure_from_the_learned_potentials": {"cell_angstrom": [10.5, 10.5, 29.0], "elements": "Si Si Si O O Si O Si O O O O O Si O Si O Si O O O Si O O Si O O O O O Si Si Si O Si Si O Si O O O O Si O Si O O O O O Si Si O O O Si Si O O O Si O O Si O O O O O O O O Hf O O O Hf O O O O O O O O O O O Hf Hf O O O O Hf O Hf Hf Hf Hf Hf O O O O Hf O Hf O Hf Hf O O O O Hf O O Hf O Hf Hf Hf O O Hf Hf O Hf Hf O O O O Hf O O O O O O O O O O O Tl O Tl O Tl O Tl O La La Tl Tl", "tags": "10000010011110101010001000001111110011000001101000111111111011110110100012221221221222211111122111212121121212221121112221122111221221211122122111111111111111", "positions_angstrom": [[4.499, 6.458, 11.768], [4.351, 6.326, 8.712], [2.448, 8.462, 7.863], [2.838, 4.144, 6.023], [7.627, 9.33, 5.165], [5.653, 1.527, 7.612], [5.197, 0.699, 8.892], [7.677, 0.293, 5.859], [6.146, 0.677, 6.293], [9.452, 4.775, 13.853], [8.269, 7.226, 12.276], [3.882, 6.39, 10.271], [4.218, 7.927, 12.419], [7.079, 5.138, 5.965], [8.804, 9.843, 11.865], [1.261, 4.443, 6.273], [2.401, 4.121, 10.102], [0.442, 7.311, 6.214], [3.966, 9.894, 10.784], [1.574, 8.473, 6.479], [0.241, 3.421, 5.471], [9.214, 2.897, 5.788], [8.2, 4.599, 11.602], [8.537, 1.519, 5.129], [8.112, 7.9, 5.795], [5.745, 7.101, 8.553], [7.882, 7.853, 7.416], [10.353, 6.924, 7.664], [0.004, 3.255, 10.111], [0.327, 0.578, 10.938], [0.151, 7.442, 9.189], [9.546, 10.181, 10.465], [7.636, 6.062, 11.314], [0.378, 5.982, 9.958], [7.291, 6.694, 8.405], [4.309, 4.074, 6.701], [6.058, 6.099, 11.563], [7.739, 8.805, 12.489], [3.362, 9.729, 8.211], [4.557, 2.524, 7.014], [8.149, 4.062, 5.404], [8.451, 0.153, 7.277], [8.473, 1.536, 8.146], [9.722, 8.675, 9.796], [3.77, 0.223, 9.43], [7.405, 5.312, 7.557], [1.537, 8.269, 9.182], [3.285, 7.091, 7.777], [7.002, 2.208, 8.215], [9.685, 7.836, 5.361], [4.82, 9.402, 12.057], [8.645, 3.727, 12.941], [8.028, 6.508, 9.804], [5.564, 6.327, 14.836], [9.591, 2.478, 12.43], [0.238, 2.171, 11.338], [2.927, 2.742, 10.834], [8.809, 0.85, 9.591], [1.728, 2.447, 11.943], [4.376, 4.826, 8.136], [4.203, 5.516, 14.533], [3.889, 5.457, 12.879], [4.317, 2.774, 11.592], [0.924, 4.464, 9.5], [0.984, 4.418, 7.892], [2.854, 1.533, 9.701], [6.374, 9.104, 11.659], [9.368, 2.627, 7.386], [7.623, 8.885, 14.073], [7.318, 6.586, 5.231], [1.026, 5.926, 5.635], [5.529, 4.662, 5.776], [1.008, 10.016, 19.683], [3.85, 6.477, 22.049], [6.338, 1.23, 23.808], [3.85, 9.976, 22.05], [6.526, 2.731, 19.74], [6.38, 6.477, 21.851], [1.133, 6.473, 21.872], [0.187, 6.543, 17.996], [6.337, 4.728, 23.805], [3.538, 1.223, 23.869], [2.824, 3.177, 18.023], [8.777, 8.225, 23.871], [1.092, 4.723, 23.828], [6.337, 8.233, 23.801], [9.107, 2.97, 22.056], [4.707, 10.427, 13.286], [6.213, 10.085, 19.736], [3.884, 8.136, 18.354], [8.277, 6.267, 19.057], [8.116, 3.652, 19.304], [5.224, 6.512, 18.196], [6.379, 9.984, 21.847], [2.389, 6.474, 23.452], [8.494, 4.73, 16.558], [1.368, 6.421, 19.782], [9.39, 4.687, 18.307], [10.225, 1.222, 22.351], [1.549, 7.061, 16.385], [7.63, 9.975, 23.436], [2.726, 6.277, 18.071], [1.134, 9.975, 21.87], [2.625, 4.698, 20.041], [5.326, 3.029, 18.122], [2.389, 2.972, 23.451], [5.094, 8.192, 20.193], [10.222, 4.722, 22.354], [5.432, 4.76, 20.15], [7.63, 6.474, 23.438], [2.389, 9.974, 23.452], [9.106, 9.973, 22.055], [2.397, 8.343, 19.638], [0.108, 1.266, 20.25], [6.382, 2.973, 21.849], [1.323, 2.883, 19.59], [0.215, 3.202, 18.021], [7.363, 1.011, 19.114], [7.63, 2.971, 23.437], [3.537, 8.224, 23.868], [4.968, 4.726, 22.332], [4.03, 4.716, 18.614], [6.503, 6.653, 19.767], [1.134, 2.968, 21.869], [3.853, 2.975, 22.052], [9.147, 8.087, 18.438], [3.978, 1.428, 17.889], [10.425, 9.606, 18.089], [4.967, 8.228, 22.33], [4.97, 1.226, 22.331], [3.8, 1.243, 15.985], [1.093, 8.225, 23.829], [8.776, 4.721, 23.869], [4.841, 9.975, 18.197], [10.223, 8.224, 22.354], [2.791, 6.11, 15.172], [10.435, 8.105, 20.246], [0.08, 7.414, 15.163], [1.094, 1.226, 23.828], [8.78, 1.221, 23.87], [7.523, 8.562, 19.548], [9.107, 6.474, 22.059], [3.536, 4.726, 23.866], [5.022, 1.255, 20.236], [4.247, 3.967, 15.003], [0.084, 4.785, 20.161], [9.546, 9.894, 15.455], [7.325, 3.115, 13.658], [0.821, 6.299, 12.952], [8.238, 8.106, 16.714], [7.769, 2.498, 16.241], [2.693, 8.614, 16.758], [5.619, 8.884, 15.492], [2.342, 0.918, 19.019], [8.114, 6.439, 15.06], [5.124, 2.329, 13.646], [2.468, 10.188, 14.634], [1.754, 3.135, 15.614]]}, "structure_after_r2SCAN": {"cell_angstrom": [10.5, 10.5, 29.0], "elements": "Si Si Si O O Si O Si O O O O O Si O Si O Si O O O Si O O Si O O O O O Si Si Si O Si Si O Si O O O O Si O Si O O O O O Si Si O O O Si Si O O O Si O O Si O O O O O O O O Hf O O O Hf O O O O O O O O O O O Hf Hf O O O O Hf O Hf Hf Hf Hf Hf O O O O Hf O Hf O Hf Hf O O O O Hf O O Hf O Hf Hf Hf O O Hf Hf O Hf Hf O O O O Hf O O O O O O O O O O O Tl O Tl O Tl O Tl O La La Tl Tl", "tags": "10000010011110101010001000001111110011000001101000111111111011110110100012221221221222211111122111212121121212221121112221122111221221211122122111111111111111", "positions_angstrom": [[4.512, 6.454, 11.768], [4.351, 6.326, 8.712], [2.448, 8.462, 7.863], [2.838, 4.144, 6.023], [7.627, 9.33, 5.165], [5.653, 1.527, 7.612], [5.209, 0.69, 8.889], [7.677, 0.293, 5.859], [6.146, 0.677, 6.293], [9.437, 4.723, 13.866], [8.28, 7.211, 12.266], [3.893, 6.389, 10.272], [4.247, 7.927, 12.413], [7.079, 5.138, 5.965], [8.821, 9.827, 11.859], [1.261, 4.443, 6.273], [2.4, 4.129, 10.089], [0.442, 7.311, 6.214], [3.975, 9.902, 10.785], [1.574, 8.473, 6.479], [0.241, 3.421, 5.471], [9.214, 2.897, 5.788], [8.229, 4.585, 11.585], [8.537, 1.519, 5.129], [8.112, 7.9, 5.795], [5.745, 7.101, 8.553], [7.882, 7.853, 7.416], [10.353, 6.924, 7.664], [0.012, 3.24, 10.097], [0.338, 0.565, 10.91], [0.152, 7.436, 9.188], [9.547, 10.176, 10.453], [7.646, 6.044, 11.308], [0.373, 5.976, 9.955], [7.291, 6.694, 8.405], [4.309, 4.074, 6.701], [6.069, 6.063, 11.571], [7.745, 8.789, 12.466], [3.362, 9.729, 8.211], [4.557, 2.524, 7.014], [8.149, 4.062, 5.404], [8.451, 0.153, 7.277], [8.473, 1.536, 8.146], [9.722, 8.677, 9.776], [3.778, 0.221, 9.425], [7.405, 5.312, 7.557], [1.54, 8.26, 9.18], [3.285, 7.091, 7.777], [7.002, 2.208, 8.215], [9.685, 7.836, 5.361], [4.85, 9.396, 12.04], [8.653, 3.691, 12.917], [8.03, 6.501, 9.801], [5.568, 6.322, 14.81], [9.614, 2.453, 12.415], [0.257, 2.154, 11.318], [2.932, 2.742, 10.791], [8.799, 0.85, 9.591], [1.751, 2.433, 11.914], [4.376, 4.826, 8.136], [4.212, 5.495, 14.528], [3.875, 5.466, 12.878], [4.341, 2.793, 11.508], [0.921, 4.463, 9.496], [0.984, 4.418, 7.892], [2.852, 1.529, 9.666], [6.394, 9.078, 11.609], [9.368, 2.627, 7.386], [7.6, 8.881, 14.048], [7.318, 6.586, 5.231], [1.026, 5.926, 5.635], [5.529, 4.662, 5.776], [0.852, 10.072, 19.71], [3.714, 6.535, 22.078], [6.201, 1.288, 23.838], [3.714, 10.034, 22.08], [6.39, 2.79, 19.766], [6.244, 6.535, 21.881], [0.997, 6.531, 21.902], [0.063, 6.585, 18.002], [6.2, 4.786, 23.835], [3.402, 1.281, 23.898], [2.687, 3.225, 18.093], [8.641, 8.282, 23.901], [0.956, 4.781, 23.858], [6.201, 8.291, 23.831], [8.971, 3.028, 22.086], [4.768, 10.419, 13.273], [6.071, 10.14, 19.762], [3.743, 8.191, 18.38], [8.14, 6.324, 19.084], [7.981, 3.711, 19.348], [5.088, 6.571, 18.229], [6.243, 10.042, 21.877], [2.253, 6.532, 23.481], [8.358, 4.753, 16.584], [1.223, 6.475, 19.811], [9.251, 4.739, 18.335], [10.088, 1.28, 22.381], [1.498, 7.004, 16.38], [7.494, 10.033, 23.466], [2.592, 6.314, 18.131], [0.998, 10.033, 21.9], [2.494, 4.761, 20.101], [5.189, 3.08, 18.157], [2.253, 3.03, 23.481], [4.954, 8.248, 20.227], [10.086, 4.779, 22.384], [5.302, 4.82, 20.188], [7.494, 6.532, 23.468], [2.253, 10.032, 23.482], [8.97, 10.03, 22.084], [2.253, 8.404, 19.655], [-0.035, 1.324, 20.285], [6.246, 3.031, 21.878], [1.17, 2.933, 19.617], [0.075, 3.256, 18.052], [7.217, 1.07, 19.153], [7.494, 3.029, 23.467], [3.401, 8.282, 23.897], [4.832, 4.784, 22.362], [3.893, 4.763, 18.674], [6.367, 6.715, 19.79], [0.998, 3.026, 21.899], [3.716, 3.033, 22.082], [9.026, 8.131, 18.434], [3.835, 1.474, 17.954], [10.273, 9.683, 18.119], [4.831, 8.286, 22.36], [4.834, 1.284, 22.361], [3.61, 1.277, 16.061], [0.957, 8.283, 23.858], [8.64, 4.779, 23.899], [4.7, 10.018, 18.224], [10.087, 8.282, 22.383], [2.819, 6.073, 15.225], [10.289, 8.153, 20.265], [0.064, 7.369, 15.132], [0.958, 1.284, 23.858], [8.644, 1.278, 23.9], [7.364, 8.618, 19.489], [8.971, 6.532, 22.089], [3.4, 4.784, 23.896], [4.877, 1.308, 20.261], [4.284, 3.933, 14.944], [-0.058, 4.846, 20.188], [9.545, 9.873, 15.423], [7.325, 3.068, 13.601], [0.834, 6.183, 12.946], [8.196, 8.122, 16.672], [7.718, 2.5, 16.252], [2.565, 8.599, 16.756], [5.606, 8.832, 15.484], [2.191, 0.954, 19.055], [8.119, 6.429, 15.023], [5.134, 2.313, 13.546], [2.448, 10.172, 14.631], [1.761, 3.138, 15.627]]}, "run_times": ["melt and quench of 2 cells with the learned potential PET-MAD, 64 runs (158 atoms): 2,806 to 4,915 s each on 4 vCPUs (AMD EPYC, Intel Xeon).", "r²SCAN relaxation, 125 runs (158 atoms): 82 to 870 s each on 16 vCPUs (AMD EPYC, Intel Xeon).", "HSE06 single point, 4 runs (158 atoms): 416 to 994 s each on 16 vCPUs (AMD EPYC, Intel Xeon)."]}